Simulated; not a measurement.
{"fragment": "SiH3SiHSiH3", "formula": "Si3H7", "covered_by": "Cl*, 14 in the cell, or 8.9 a nm²", "face": "IrSi(011)", "about": "Part of a network of reactions for the thermal atomic layer deposition of IrSi on itself. The slab was cut from the crystal at rev-vdW-DF2's lattice (a = 5.556, b = 3.295, c = 6.265 Å), and is 7.4 Å thick, with its lowest 50% of atoms held and Si outermost. In rev-vdW-DF2 it had the lowest surface energy, by only 1 to 3%, of 38 endings of 9 low-index faces that aren't polar, each in its smallest cell, at chemical potentials midway between those of the film's equilibria with its two neighbouring solids. In rev-vdW-DF2's tests of this slab with Cl, CO and an adatom, a finer k-mesh than the energies' moved an energy of adsorption by up to 0.03 eV (1.6%), and more held layers by 0.07 eV (4.1%), where the percentages are of those energies' mean size.", "method": "Plane-wave PAW DFT in our DFT code. rev-vdW-DF2 made the structures and vibrations, from starts that learned potentials proposed, and r²SCAN+rVV10, optB88-vdW and RPBE are single points on those structures. optB88-vdW is close kin to rev-vdW-DF2, so their agreement shows little. RPBE has no dispersion, so it binds large fragments too weakly, to the slab and to each other. A star marks what is adsorbed. Energies are electronic, with no zero-point energy unless they say so. PET-MAD ran with D3 dispersion. The slab is Ir48Si48, with its lowest 48 atoms held, in a cell of 1.57 nm² by 25 Å, with a dipole correction. Its k-mesh is 2×2 shifted for structures and 2×2 shifted for energies, which are extrapolated from a Gaussian smearing of 0.2 eV. Each energy had a search for lower electronic states. rev-vdW-DF2's also tested for a magnet, and the other methods have spin only where it found one. In a bond or a structure the slab's atoms are marked (s) and the layer's (l), and z is from the slab's highest atom under the layer alone. Atoms count as bonded within 1.22 times the sum of their covalent radii plus 0.1 Å, and hollows of different stacking aren't told apart. Wavenumbers are with the slab held still, so by the reduced mass the stretch of a bond to one of its atoms is too low, by up to about half where that atom is much the lighter. The layer is held still too, so the stretch of a heavy atom's bond to one of its light atoms can be several times too low. The layer's copies are spectators, and whatever the equation names is added to them. Every structure has that same count, which stay whole on the slab but are arranged anew, and its energy is taken against the layer alone, as its own search arranged it, which needn't be the lowest way. What is added can squeeze the spectators into the rest of a small cell, which can cost more than on a wide face at this coverage. Only a metal atom that is added, bare or in a complex, may bond to spectators, and not if one of its ligands is their like. Any other bond to one counts as another species, and so as another step. Whether such a layer would form, or last at a process's temperature, isn't tested here.", "the_layer_alone_in_rev-vdW-DF2": {"copies_by_their_bonds": {"Cl to 1 Si": 8, "Cl to 2 Ir": 6}}, "known_errors": ["Against 9 binding energies of H, O and small molecules on Ru, Rh and Ir, derived from measurements, the mean absolute error was 0.33 eV (29% of the mean size) in rev-vdW-DF2, 0.49 (43%) in r²SCAN+rVV10, 0.33 (29%) in optB88-vdW and 0.29 (25%) in RPBE. In rev-vdW-DF2, all of them were too strong. RPBE's error is mostly that of NH₃ and two alkanes, which it binds too weakly or not at all. In rev-vdW-DF2, 7 differences between them of over 0.2 eV (0.61 on average) were 25% off, and 100% had the right sign. So rev-vdW-DF2 missed our pass mark (0.2 eV and 25%, with differences under 50% off and 85% right in sign). Trends between faces are barely tested. No measured case had a halogen, a precursor or a large ligand, or was on Mo or a compound.", "That check is of clean faces. Among spectators only two values were checked, water's binding among O on Ru and CO's barrier to burning among O on Rh (with 0.44 of a layer, against the measured 0.5), and the mean absolute error was 0.18 eV (20% of the mean size) in rev-vdW-DF2, 0.33 (37%) in r²SCAN+rVV10, 0.18 (21%) in optB88-vdW and 0.27 (30%) in RPBE. These are too few for a pass.", "A lower arrangement may exist. A fragment that is no step's reactant has seldom had such a start.", "Of 161 random states and tops on covered faces, a search twice as long from another seed found one lower by over 0.1 eV for 29 (18%), by 1.12 eV at most, and only a higher one for 25. It found one for 1 of the 2 that had none.", "In 14 random cases with no spin in the narrower cells, VASP's r²SCAN+rVV10 gave the saddles' heights over their two ends within 0.008 eV of this program's on average (1.0% of their mean size), and 0.04 eV at worst."], "search": "The learned potential PET-MAD relaxed 64 starts, and then 32 changes to the lowest. Some were set aside, as it bonded to a spectator (23 starts); a spectator rose out of contact with the slab (11 starts); it broke up (3 starts). Another learned potential relaxed the lowest again. DFT relaxed 5 of the proposed structures.", "reaction": "3 SiH4(g) → SiH3SiHSiH3* + 2.5 H2(g)", "its_energy_eV": {"covered": {"rev-vdW-DF2": -0.52, "r²SCAN+rVV10": -0.61, "optB88-vdW": -0.35, "RPBE": 1.61, "range": "2.22 eV, 287% of their mean size (0.26 eV without RPBE)", "signs": "differ, but only by RPBE's"}, "clean": {"rev-vdW-DF2": -2.16, "r²SCAN+rVV10": -2.48, "optB88-vdW": -1.96, "RPBE": -1.03}}, "rise_from_the_clean_face_eV": {"rev-vdW-DF2": 1.63, "r²SCAN+rVV10": 1.87, "optB88-vdW": 1.61, "RPBE": 2.64, "range": "1.03 eV, 53% of their mean size (0.26 eV without RPBE)", "signs": "agree"}, "in_rev-vdW-DF2": {"bonded": "Si to 2 Ir; H to 1 Ir; Si to 1 Si; H to 1 Si", "bonded_on_the_clean_face": "Si to 1 Ir and 1 Si; H to 1 Si; Si to 2 Ir and 1 Si", "bonds_to_the_slab_Å": {"Si5–Ir(s)": [2.4, 2.61], "H6–Ir(s)": [1.78], "Si7–Si(s)": [2.85], "H8–Si(s)": [1.69]}, "own_bonds_Å": {"Si1–H2": 1.49, "Si1–H3": 1.5, "Si1–H4": 1.49, "Si1–Si5": 2.37, "Si5–H6": 1.67, "Si5–Si7": 2.38, "Si7–H8": 1.6, "Si7–H9": 1.49, "Si7–H10": 1.49}, "bader_charge_e": 0.43, "bader_charges_e": {"Si1": 2.09, "Si5": 0.9, "Si7": 1.68}, "work_function_eV": {"the_layer_alone": 5.97, "with_it": 5.53}, "wavenumbers_cm-1": "101 105 123 167 175 208 233 273 366 390 452 464 509 528 536 593 764 848 887 904 929 1152 1209 1472 1705 2088 2148 2163 2189 2190", "to_the_nearest_spectators_Å": ["H6–Cl(l) 2.62", "H8–Cl(l) 3.11", "Si7–Cl(l) 3.16"], "structure_Å": "Si1 0.00 0.00 3.36; H2 0.92 1.15 3.56; H3 -1.27 0.26 4.12; H4 0.54 -1.28 3.91; Si5 -0.89 -0.62 1.25; H6 -0.16 -2.10 1.00; Si7 -2.86 -1.24 2.45; H8 -3.96 -1.48 1.32; H9 -3.58 -0.09 3.06; H10 -2.97 -2.45 3.31; Ir(s) -1.59 0.07 -0.94; Ir(s) 0.47 -1.80 -0.64; Si(s) -3.60 -1.11 -0.30; Cl(l) 0.98 -4.19 2.08; Cl(l) -7.02 -1.02 0.98; Cl(l) -2.43 -4.00 0.97"}, "doubts": ["Some of these results are doubtful; see the notes after them."], "notes_on_the_results": {"doubts": ["In rev-vdW-DF2 1 of 4 starts of SiH3SiHSiH3* on the clean face didn't stay as they were. The lowest of those became SiH3SiHSiH2* + H*, 0.59 eV above the given state, which may be short-lived."]}, "run_times": ["a search for a fragment's layers with the learned potential PET-MAD (120 atoms): 4,595 s on 16 vCPUs (AMD EPYC).", "anneals by molecular dynamics, and relaxations with a learned potential, and not DFT (110 atoms): 106 s on one shared H100.", "relaxations with a learned potential, and not DFT, 2 runs (110 to 120 atoms): 1 to 2 s each on one shared H100.", "rev-vdW-DF2 relaxation of a slab in our DFT code, 10 runs (110 to 120 atoms): 121 to 270 s each on 16 vCPUs (AMD EPYC, Intel Xeon).", "rev-vdW-DF2 single point on a slab in our DFT code, with a search for lower electronic states, 5 runs (110 to 120 atoms): 48 to 611 s each on 16 vCPUs (AMD EPYC, Intel Xeon).", "a search for a fragment's poses with the learned potential PET-MAD (106 atoms): 420 s on 16 vCPUs (AMD EPYC).", "a search for a fragment's poses among spectators with the learned potential PET-MAD (120 atoms): 536 s on 16 vCPUs (AMD EPYC).", "r²SCAN+rVV10 single point on a slab in our DFT code, with a search for lower electronic states, 2 runs (110 to 120 atoms): 228 to 424 s each on 16 vCPUs (Intel Xeon).", "optB88-vdW single point on a slab in our DFT code, with a search for lower electronic states, 2 runs (110 to 120 atoms): 41 to 81 s each on 16 vCPUs (AMD EPYC).", "RPBE single point on a slab in our DFT code, with a search for lower electronic states, 2 runs (110 to 120 atoms): 28 to 31 s each on 16 vCPUs (AMD EPYC).", "rev-vdW-DF2 force constants of an adsorbate by finite differences in our DFT code, 2 runs (120 atoms): 530 to 879 s each on 16 vCPUs (AMD EPYC, Intel Xeon)."]}